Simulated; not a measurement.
{"formula": "Y7In3N2", "space_group": "Cmmm", "property": "relaxed structure and formation energy", "method": {"name": "r²SCAN", "program": "dft", "known_error": "On alloys and other crystals with few anions or none in our tests, it missed measured formation enthalpies by 0.05 eV per atom and volumes by 1.5% on average. Its competing phases and elements may have used one too. Put on one zero, their energies agreed within 0.13 meV per atom in nine of ten, but about one magnetic run in fifty ended in another state."}, "notes": ["A learned potential took the relaxation's first steps, and DFT finished it. No distortion of lower symmetry was looked for, except any that an order of spins or orbitals brings, so the crystal may be unstable against one.", "The hull is built from a list of measured and predicted phases of these elements, in the same method. Most of those were relaxed by a learned potential and then loosely by DFT, which in a few left the potential's cell as it was.", "In our tests the cohesive energies of 22 transition metals missed by 0.4 eV per atom on average, and a compound carries its elements' errors in proportion.", "The states at the Fermi level are averaged over about 0.1 eV.", "A label such as Y1 counts that element's sites, in the structure's order.", "The formation energy is relative to hcp Y (ferromagnetic in r²SCAN, unlike the real metal; the moments lower it by about 40 meV per atom), tetragonal In and N₂ molecules.", "Our list of phases has no other structure of this formula, so none was compared."], "structure": {"cell": {"a": 4.84, "b": 24.372, "c": 4.721}, "sites": [["Y", "2a", 0, 0, 0], ["Y", "4i", 0, 0.1992, 0], ["Y", "4i", 0, 0.398, 0], ["Y", "4j", 0, 0.0969, 0.5], ["In", "2c", 0.5, 0, 0.5], ["In", "4j", 0, 0.3065, 0.5], ["N", "4i", 0, 0.099, 0]], "relaxed_in": "r²SCAN", "before_relaxation": {"source": "a calculated one from the Alexandria database", "space_group": "Cmmm", "cell": {"a": 4.861, "b": 24.424, "c": 4.751}, "sites": [["Y", "2a", 0, 0, 0], ["Y", "4i", 0, 0.199, 0], ["Y", "4i", 0, 0.3981, 0], ["Y", "4j", 0, 0.097, 0.5], ["In", "2c", 0.5, 0, 0.5], ["In", "4j", 0, 0.3062, 0.5], ["N", "4i", 0, 0.0993, 0]]}}, "values": {"formation_energy_eV_per_atom": -1.047, "energy_above_hull_meV_per_atom": 39, "cohesive_energy_eV_per_atom": 4.85, "band_gap_eV": 0.0, "states_at_fermi_level_per_eV_per_atom": 0.39, "unenhanced_sommerfeld_coefficient_mJ_per_K2_per_mol_of_atoms": 0.93, "density_g_per_cm3": 5.93, "volume_Å3_per_atom": 23.21, "magnetic_order": "none", "dimensions_of_bonding": 3, "is_polar": false, "nearest_neighbours_Å": {"Y–N": 2.36, "Y–In": 3.25}, "neighbours": {"Y1, Y3 and Y4": "2 N at 2.36 to 2.42 Å (177 to 180° apart), 8 Y at 3.34 to 3.47 Å and 4 In at 3.25 to 3.43 Å", "Y2": "1 N at 2.44 Å, 6 In (4 at 3.38 and 2 at 3.52 Å) and 6 Y (2 at 3.39, 2 at 3.43 and 2 at 3.46 Å)", "In1": "12 Y (8 at 3.38 and 4 at 3.43 Å) [cuboctahedron]", "In2": "10 Y (2 at 3.25, 6 at 3.38 and 2 at 3.52 Å) and 2 In at 3.67 Å", "N": "6 Y at 2.36 to 2.44 Å [NY₆ octahedron]"}, "lowest_mixture_of_other_formulas": [{"formula": "Y3InN", "space_group": "Pm-3m", "share_of_atoms": 0.833, "formation_energy_eV_per_atom": -1.178, "structure_is_by_analogy": true}, {"formula": "YIn", "space_group": "Cmcm", "share_of_atoms": 0.167, "formation_energy_eV_per_atom": -0.621, "structure_is_by_analogy": true}], "energy_above_that_mixture_meV_per_atom": 39}, "notes_on_the_results": {"notes": ["The YIn in the mixture lies 17 meV per atom below a measured form, which is in space group Pm-3m (COD 1539397).", "No lower state came from starting with parallel or opposed spins."]}, "run_times": {"relaxation_and_ground_state": ["The learned potential PET-MAD, first guess at the structure, which DFT may not use (12 atoms): 10 s on 4 vCPUs (Intel Xeon).", "r²SCAN single point, 10 runs (12 atoms): from 12 s (120 k-points, light settings) to 38 s (120 k-points, spin-polarised, light settings) on 4 vCPUs (AMD EPYC), summing to 3.6 min.", "r²SCAN single point, 3 runs: from 12 s (12 atoms, 360 k-points) to 37 s (24 atoms, 96 k-points, spin-polarised, light settings) on 16 vCPUs (AMD EPYC), summing to 69 s.", "r²SCAN relaxation (12 atoms, 128 k-points, 6 steps): 10 s on 16 vCPUs (AMD EPYC).", "r²SCAN single point with band energies (12 atoms, 160 k-points, bands at 150 k-points): 9 s on 16 vCPUs (AMD EPYC).", "Together these used 39 vCPU-minutes."]}}